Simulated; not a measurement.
{"reaction": "Al(CF3)3 → Al(CF3)2 + CF3", "what": "Loss of CF3 from tris(trifluoromethyl)aluminium as a radical, in the gas", "ligands": {"CF3": "trifluoromethyl"}, "about": "Each species is calculated as one uncharged molecule in vacuum, in its lowest form found, whatever its form in a real solid, liquid or vapour. Molecules are chosen to fill series, and some have never been made.", "series": ["Loss of CF3 from M(CF3)3 as a radical, in the gas", "Loss of X from AlX3 as a radical, in the gas", "Loss of CF3 from Al(CF3)Z2 as a radical, in the gas"], "method": {"program": "The DFT code, in Gaussian basis sets, with all electrons and scalar relativity (X2C).", "structures": "Shapes, conformers and spins were searched with the learned potential OrbMol-v2. The lowest few of each spin were then relaxed in PBE0-D3(BJ), which also gave the harmonic vibrations. That used x2c-TZVPPall on C and H, and the energies' basis on other atoms.", "energies": "Single points on those structures, each with a search for lower electronic states, in x2c-TZVPPall (quadruple zeta from K on) with added diffuse functions, and with no counterpoise correction. Open shells are unrestricted, and so is a singlet where that lowers it. Each species has the spin that is lowest in ωB97M-V, which is the main method. ωB97M(2) is a double hybrid.", "CCSD(T)": "On restricted Hartree–Fock orbitals, in x2c-TZVPPall, plus MP2's change on going to x2c-QZVPPall with added diffuse functions. Hf to Hg instead have cc-pwCVTZ-PP and cc-pwCVQZ-PP, with core potentials. The valence is correlated, with any shells just under it, and the rest is frozen. It isn't extrapolated to a complete basis.", "thermal_terms": "An ideal gas at 1 bar, of rigid rotors with PBE0-D3(BJ)'s unscaled harmonic vibrations. The entropy of modes under about 100 cm⁻¹ is damped by Grimme's formula. Only one conformer counts, so entropies and free energies of floppy molecules are rough. All the methods share these terms, and the spin–orbit shift.", "charges_and_bond_orders": "Intrinsic charges and spin populations come from the DFT code's own form of intrinsic atomic orbitals, and bond orders are Wiberg–Mayer indices in similar orbitals.", "spin_orbit_coupling": "Only degenerate radicals' first-order lowering is counted, from their PBE0 orbitals, or for a free atom from the DFT code's built-in PBE atom."}, "check_against_measurements": "This reaction counts as unchecked, as the check had too few cases like it. On 36 measured main-group bond enthalpies (nearly all to H, halogens or alkyls, and none of them to Ga or In), ωB97M-V is off by a mean of 10 kJ/mol (3.1%), and passes the marks that were set beforehand.", "check_of_the_search": "Of 139 random reactions that were searched again, with 2.5 times the effort and other random starts, 0 of 263 species and 2 of 32 saddles came out over 4 kJ/mol lower. The largest fall in a barrier was 41 kJ/mol (13%). The reaction enthalpies moved by a mean of 0.1 kJ/mol (0.04%). That leaves out 1 whose repeat hadn't ended.", "products_less_reactants": {"enthalpy_at_298_K_kJ_per_mol": {"ωB97M-V": 320.9, "PBE0-D3(BJ)": 288.0, "r²SCAN-D4": 281.1, "ωB97M(2)": 314.4, "CCSD(T)": 311.9}, "agreement": "The 5 values agree on its sign. They span 40 kJ/mol, or 12% of ωB97M-V's.", "its_parts_kJ_per_mol": {"ωB97M-V electronic energy": 326.5, "spin–orbit shift": 0.0, "PBE0-D3(BJ) zero-point energy": -4.9, "heating to 298 K": -0.7}, "PBE0-D3(BJ)_entropy_at_298_K_J_per_mol_K": 183, "ωB97M-V_Gibbs_energy_at_1_bar_kJ_per_mol": {"298 K": 266, "500 K": 227, "700 K": 188}, "D3(BJ)_dispersion's_part_of_PBE0's_value_kJ_per_mol": 5.3}, "the_broken_bond_in_PBE0-D3(BJ)": {"ligand": "CF3", "distances_Å": {"Al–C": 2.02}, "bond_order": 0.76, "relaxed_force_constant_N_per_m": 204, "ligand's_intrinsic_charge_e": -0.33, "ligand's_Bader_charge_e": -0.76, "electronic_energy_to_part_the_unrelaxed_fragments_kJ_per_mol": 318, "their_relaxation_afterwards_kJ_per_mol": {"the rest": -4, "the ligand": -21}}, "ceilings_on_the_rate": {"method": "A rough ceiling, as no path was searched: the equilibrium constant, times the rate at which the two products would rejoin if every collision of hard spheres 5 Å across did so, and at most kT/h. A barrier to rejoining, a change of spin or the need to line up makes the real rate lower, perhaps by powers of ten. It's the forward rate alone, in the high-pressure limit, so a small molecule at a reactor's pressure can be far slower, and a surface far faster. The rates aren't checked against measurements, and an error of 10 kJ/mol changes one 8-fold at 300 °C. The methods share their entropies, whose error can be tenfold too, and isn't in the spread.", "200 °C": {"log10_of_the_rate_per_s": {"ωB97M-V": -15.9, "PBE0-D3(BJ)": -12.3, "r²SCAN-D4": -11.5, "ωB97M(2)": -15.2, "CCSD(T)": -14.9}, "spread_across_methods_in_powers_of_ten": 4.4, "in_ωB97M-V": {"set_by": "the products' parting", "ΔH_kJ_per_mol": 318, "log10_of_the_prefactor_of_exp(−ΔH/RT)_per_s": 19.3}}, "300 °C": {"log10_of_the_rate_per_s": {"ωB97M-V": -9.7, "PBE0-D3(BJ)": -6.7, "r²SCAN-D4": -6.0, "ωB97M(2)": -9.1, "CCSD(T)": -8.9}, "spread_across_methods_in_powers_of_ten": 3.6, "in_ωB97M-V": {"set_by": "the products' parting", "ΔH_kJ_per_mol": 317, "log10_of_the_prefactor_of_exp(−ΔH/RT)_per_s": 19.2}}, "400 °C": {"log10_of_the_rate_per_s": {"ωB97M-V": -5.3, "PBE0-D3(BJ)": -2.8, "r²SCAN-D4": -2.2, "ωB97M(2)": -4.8, "CCSD(T)": -4.6}, "spread_across_methods_in_powers_of_ten": 3.1, "in_ωB97M-V": {"set_by": "the products' parting", "ΔH_kJ_per_mol": 315, "log10_of_the_prefactor_of_exp(−ΔH/RT)_per_s": 19.1}}}, "species": [{"species": "Al(CF3)3", "name": "tris(trifluoromethyl)aluminium", "formula": "C3AlF9", "spin": "singlet", "starts_relaxed": {"by the learned potential": 16, "by DFT, until clearly higher": 3}, "in_PBE0-D3(BJ)": {"bonds_to_the_centre": [{"ligand": "CF3", "count": 3, "distances_Å": {"Al–C": 2.02}, "bond_order": 0.76, "relaxed_force_constant_N_per_m": 204, "ligand's_intrinsic_charge_e": -0.33}], "angles_degrees": {"C–Al–C": [120]}, "centre's_charge_e": {"intrinsic": 1.0, "Bader": 2.29}, "dipole_moment_D": 0.02, "highest_filled_level_eV": -9.48, "orbital_gap_eV": 6.51, "zero_point_energy_kJ_per_mol": 107.2, "entropy_at_298_K_J_per_mol_K": 497, "strongest_harmonic_infrared_bands_[cm⁻¹,km/mol]": [[460, 196], [521, 43], [1098, 628], [1118, 494], [1196, 562]], "atoms_Å": "Al 0.000 0.000 0.000; F -1.542 -0.348 -2.357; C -1.653 -0.535 -1.030; F -1.939 -1.842 -0.844; F -2.738 0.160 -0.628; F 1.000 -0.907 2.467; C 0.012 -0.104 2.017; F -1.136 -0.573 2.536; F 0.219 1.112 2.567; F 2.096 -0.307 -1.844; C 1.644 0.635 -0.988; F 1.381 1.735 -1.726; F 2.669 0.947 -0.177"}}, {"species": "Al(CF3)2", "name": "bis(trifluoromethyl)aluminium", "formula": "C2AlF6", "spin": "doublet", "⟨S²⟩_in_ωB97M-V": 0.752, "starts_relaxed": {"by the learned potential": 16, "by DFT, until clearly higher": 3}, "in_PBE0-D3(BJ)": {"bonds_to_the_centre": [{"ligand": "CF3", "count": 2, "distances_Å": {"Al–C": 2.053}, "bond_order": 0.76, "relaxed_force_constant_N_per_m": 174, "ligand's_intrinsic_charge_e": -0.34}], "angles_degrees": {"C–Al–C": [111]}, "centre's_charge_e": {"intrinsic": 0.68, "Bader": 1.52}, "centre's_intrinsic_spin_population": 0.81, "dipole_moment_D": 2.71, "highest_filled_level_eV": -6.96, "orbital_gap_eV": 3.36, "zero_point_energy_kJ_per_mol": 70.0, "entropy_at_298_K_J_per_mol_K": 415, "strongest_harmonic_infrared_bands_[cm⁻¹,km/mol]": [[409, 60], [1093, 621], [1114, 212], [1147, 368], [1176, 142]], "atoms_Å": "Al 0.000 0.000 0.000; F 1.159 2.455 0.880; C 0.316 2.027 -0.081; F -0.851 2.687 0.103; F 0.819 2.458 -1.254; F 0.954 -0.676 2.566; C -0.244 -0.629 1.939; F -0.785 -1.857 2.054; F -1.024 0.203 2.656"}}, {"species": "CF3", "name": "trifluoromethyl radical", "formula": "CF3", "smiles": "F[C](F)F", "spin": "doublet", "⟨S²⟩_in_ωB97M-V": 0.752}], "run_times": ["search over shapes, conformers and spins, with the learned potential OrbMol-v2, 3 runs (4 to 13 atoms): 13 to 26 s each on 4 vCPUs (AMD EPYC, Intel Xeon).", "PBE0-D3(BJ) relaxations and vibrations, in the DFT code (13 atoms): 202 s on 8 vCPUs (AMD EPYC).", "single points in four functionals, with PBE0's charges and bond orders, in the DFT code (13 atoms): 45 s on 8 vCPUs (AMD EPYC).", "PBE0-D3(BJ) relaxations and vibrations, in the DFT code, 2 runs (4 to 9 atoms): 25 to 339 s each on 4 vCPUs (AMD EPYC).", "single points in four functionals, with PBE0's charges and bond orders, in the DFT code, 2 runs (4 to 9 atoms): 10 to 65 s each on 4 vCPUs (AMD EPYC).", "CCSD(T) in a triple-zeta basis, and MP2 in a quadruple-zeta one, in the DFT code, 2 runs (9 to 13 atoms): 567 to 927 s each on 16 vCPUs (AMD EPYC, Intel Xeon).", "CCSD(T) in a triple-zeta basis, and MP2 in a quadruple-zeta one, in the DFT code (4 atoms): 17 s on 4 vCPUs (AMD EPYC).", "PBE0-D3(BJ) single points of the two unrelaxed fragments, in the DFT code (9 atoms): 6 s on 4 vCPUs (AMD EPYC)."]}